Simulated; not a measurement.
{"formula": "Mg4Zn3", "space_group": "P6_3/m", "property": "orbital make-up of the electronic states", "method": {"name": "r²SCAN, with Löwdin's projections of the states", "program": "our DFT code", "known_error": "In our tests on 61 crystals, our DFT code and VASP agreed within 0.05 eV on a centre and 1 point on a share nine times in ten, but another choice of orbitals often changes a share by 10 to 60% of itself, and typically moves a centre by 0.1 eV, or by 0.3 for an early metal's d and 0.7 for a metal's p."}, "notes": ["Our DFT code projects the states on free atoms' orbitals, made orthogonal by Löwdin's method, and our own script averages over energy, so counts and shares are approximate.", "A shell's centre is the mean energy of the middle 80% of its filled states, over all its element's atoms, and its marks are the means around their 10% and 90% points. Its count includes its share of the bonds, so a formally empty shell has one too.", "In our tests against measurement (in arXiv:1505.05245 and arXiv:2007.11150), r²SCAN put the d states of Zn and Cd 1.6 to 3.2 eV too high.", "Energies are from the Fermi level, and states are counted down to −17 eV. A shell may have gaps between its marks, so its centre is a mean and needn't be a level. Weight in a distant band can pull a mark far out, and the centre too.", "Densities of states are of both spins, and are converged to about 5%, except beside narrow peaks and in dips. Those at the Fermi level are averaged over about 0.1 eV, so beside a steep edge they take in its tail."], "caution": "Some of these results are doubtful; see the notes after them.", "values": {"filled_shells": {"Zn 3d": {"electrons_per_atom": 10.0, "centre_eV": -7.66, "lower_mark_eV": -7.9, "upper_mark_eV": -7.4}}, "states_at_the_fermi_level_per_eV_per_atom": 0.26, "mean_states_per_eV_per_atom_in_ranges_from_the_fermi_level": {"−1.5 to 0 eV": 0.3, "−0.3 to 0 eV": 0.3, "0 to 0.3 eV": 0.27, "0 to 1.5 eV": 0.32}, "shares_at_the_fermi_level_percent": {"Zn 3d": 1, "the rest": 99}, "states_at_the_fermi_level_per_eV_per_atom_of_its_element": {"Zn 3d": 0.004}}, "structure": {"cell": {"a": 7.977, "c": 4.604}, "sites": [["Mg", "2c", "1/3", "2/3", 0.25], ["Mg", "6h", 0.0162, 0.2413, 0.25], ["Zn", "6h", 0.4768, 0.3902, 0.25]], "relaxed_in": "r²SCAN", "starting_structure": "a calculated one from the Open Quantum Materials Database"}, "ground_state": {"method": "r²SCAN", "program": "our DFT code", "energy_above_hull_meV_per_atom": 68, "magnetic_order": "none"}, "notes_on_the_results": {"notes": ["Within 1.5 eV of the Fermi level the density of states, per eV and atom and averaged over about 0.1 eV, is highest (0.40) at +1.35 eV. Within 1.5 eV of the Fermi level it is lowest (0.26) at −0.70 eV.", "The rest of the states lies in shells that aren't named, such as most elements' outer s, or in no orbital, as between the atoms. At the Fermi level it is so large that the named shells are a poor description. Most metals' empty p shells aren't projected on, so their neighbours' counts and shares take in part of that weight.", "The remaining notes are on the crystal's structure and ground state.", "Another structure of this formula, one from Alexandria in space group P6/mmm, lies 34 meV per atom below the crystal."]}, "run_times": {"this_property": ["Our DFT code, r²SCAN single point with density of states (14 atoms, 200 k-points, 1,400-point k-mesh for the density of states): 10 s on 16 vCPUs (AMD EPYC)."]}}